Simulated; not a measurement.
{"material": "amorphous Ta₀.₇Si₀.₃O₂.₃₅ on GaN", "family": "amorphous insulators on GaN and silicon carbide", "design": {"channel": "GaN", "host": "Ta", "guest": "Si", "share": 0.3, "nitrogen": 0}, "what": "one cell of amorphous Ta₀.₇Si₀.₃O₂.₃₅", "formula": "Ta22O73Si9", "method": "Quenched from the melt with the learned potential PET-MAD, which also gave the vibrations, and relaxed with its cell in r²SCAN (our DFT code). The gap with vibrations is from one snapshot, so its difference from the gap at rest is noisy. A gap is at Γ. It passes over one filled level for every 20 anions, and up to as many empty ones that are spread over fewer than ten atoms. The optical permittivity is from r²SCAN in VASP.", "check_against_measurements": {"summary": "Barriers for holes were compared with 18 photoemission values from three groups, mostly of simple oxides on GaN. A change of insulator within one group's values was 0.63 eV off, against 1.03 eV for predicting no change, but among the metal oxides alone it was hardly better than predicting no change. Barriers for electrons failed the same check (1.6 eV off, no better than no change), and oxynitrides, the interface's own dipole and the other properties are unchecked.", "properties": {"barrier for holes": {"bar": "missed, with an error in a change of 0.63 eV, where 0.5 was allowed and predicting no change gives 1.03", "least_change_taken_as_resolved": "0.65 eV"}}, "failed": {"barrier for electrons": "an error in a change of 1.63 eV, against a bar of 0.50 and 1.60 for predicting no change"}}, "known_limit": "Against 12 measured cases on GaN and SiC, ten of this method's conduction edges were within about 0.8 eV, as often high as low. MgO's was about 3 eV too low, and that of an oxide of Al and Ti 1.5 eV too high. So a change in the barrier for electrons between insulators was no better than predicting none.", "caveats": ["By our own rule, a cell is partly crystallised if its cations' strongest Bragg peak is over half a perfect crystal's. Glassy ones have 0.15 to 0.4 of it, and some lie between.", "The hybrid's gaps of these glasses can miss those of real films by about 2 eV either way. Silica's is 9.9 eV against a measured 8.9 (Afanas'ev and Stesmans, 2000), and MgO's barriers on GaN are 2.3 eV for holes and 0.1 for electrons, against a measured 1.2 and 2.8 (Supardan and colleagues, 2019)."], "quench_ps": 13.8, "partly_crystallised": false, "density_g_cm3": 5.328, "optical_permittivity_zz": 3.201, "gap_ev": {"r2scan": 4.211, "hse06": 5.312, "dielectric_dependent_pbe0": 6.682, "dielectric_dependent_pbe0_with_vibrations": 6.184}, "cations": {"Si": {"anions_around": 4.0, "median_bond_angstrom": 1.623}, "Ta": {"anions_around": 5.5, "median_bond_angstrom": 1.94}}, "largest_force_left_ev_angstrom": 0.025, "structure_from_learned_potential": {"lattice_angstrom": [[11.896, 0.0, 0.0], [0.0, 11.896, 0.0], [0.0, 0.0, 11.896]], "sites_fractional": [["O", 0.5261, 0.9084, 0.5609], ["Ta", 0.1882, 0.6227, 0.9978], ["Ta", 0.3134, 0.3102, 0.2544], ["Ta", 0.0551, 0.9756, 0.3667], ["O", 0.094, 0.0896, 0.2469], ["O", 0.9876, 0.1736, 0.6745], ["O", 0.1558, 0.2681, 0.5723], ["Ta", 0.4431, 0.7841, 0.6469], ["Si", 0.3171, 0.0419, 0.6516], ["O", 0.3573, 0.694, 0.5556], ["O", 0.1379, 0.6202, 0.1513], ["O", 0.5784, 0.7583, 0.3905], ["Ta", 0.6943, 0.2247, 0.8485], ["Ta", 0.2136, 0.3864, 0.6552], ["O", 0.6622, 0.0764, 0.9032], ["O", 0.308, 0.1793, 0.3407], ["O", 0.4681, 0.278, 0.2017], ["O", 0.9113, 0.2576, 0.1868], ["Ta", 0.1992, 0.2978, 0.9505], ["O", 0.3291, 0.6791, 0.9822], ["Ta", 0.757, 0.2326, 0.1077], ["Si", 0.9211, 0.7433, 0.4642], ["O", 0.2884, 0.4747, 0.5433], ["O", 0.5094, 0.9269, 0.8701], ["O", 0.1153, 0.5135, 0.6764], ["O", 0.7776, 0.1707, 0.7256], ["O", 0.4618, 0.0797, 0.0435], ["O", 0.0887, 0.027, 0.0359], ["O", 0.3599, 0.0869, 0.5299], ["Ta", 0.3959, 0.834, 0.929], ["O", 0.781, 0.637, 0.1478], ["O", 0.4759, 0.8515, 0.0602], ["Ta", 0.656, 0.6307, 0.4946], ["O", 0.5512, 0.2445, 0.7785], ["O", 0.8669, 0.3571, 0.6348], ["O", 0.7969, 0.3724, 0.358], ["O", 0.6078, 0.273, 0.0065], ["Ta", 0.0008, 0.6195, 0.7098], ["O", 0.7891, 0.7273, 0.4919], ["O", 0.8714, 0.5426, 0.7435], ["O", 0.3612, 0.3377, 0.6979], ["O", 0.4302, 0.985, 0.3463], ["Ta", 0.7975, 0.4946, 0.2454], ["O", 0.9568, 0.4766, 0.2363], ["O", 0.6894, 0.9822, 0.3785], ["O", 0.9565, 0.7667, 0.7591], ["Si", 0.3259, 0.056, 0.4018], ["O", 0.1642, 0.3405, 0.8018], ["O", 0.9889, 0.6718, 0.5628], ["Si", 0.7822, 0.4481, 0.6923], ["O", 0.3792, 0.2784, 0.9066], ["O", 0.7197, 0.3847, 0.7927], ["Ta", 0.0124, 0.1373, 0.1246], ["O", 0.5085, 0.559, 0.4547], ["O", 0.0788, 0.9443, 0.8442], ["O", 0.0854, 0.6428, 0.8631], ["O", 0.3789, 0.1184, 0.7446], ["O", 0.2025, 0.1421, 0.8958], ["O", 0.71, 0.5679, 0.3522], ["Ta", 0.4611, 0.2297, 0.0505], ["O", 0.215, 0.9803, 0.4004], ["O", 0.0714, 0.2569, 0.0305], ["O", 0.6647, 0.0868, 0.1175], ["O", 0.9042, 0.059, 0.3253], ["O", 0.353, 0.4433, 0.326], ["Ta", 0.8701, 0.2342, 0.3652], ["Ta", 0.1184, 0.6773, 0.2964], ["Ta", 0.5557, 0.9073, 0.411], ["Ta", 0.7655, 0.0108, 0.2373], ["O", 0.2699, 0.6766, 0.3512], ["O", 0.5807, 0.706, 0.6171], ["Si", 0.0948, 0.1448, 0.5972], ["O", 0.1035, 0.8358, 0.2865], ["O", 0.9624, 0.6811, 0.3498], ["Si", 0.1655, 0.0161, 0.9245], ["O", 0.1327, 0.7798, 0.007], ["Si", 0.8659, 0.2209, 0.637], ["O", 0.7126, 0.5159, 0.5952], ["O", 0.1828, 0.0655, 0.6612], ["O", 0.7298, 0.3897, 0.1483], ["Si", 0.0595, 0.4189, 0.3101], ["O", 0.8155, 0.2456, 0.9628], ["O", 0.862, 0.8745, 0.2127], ["Ta", 0.7824, 0.7887, 0.1056], ["O", 0.8325, 0.1846, 0.5105], ["O", 0.8658, 0.074, 0.1035], ["O", 0.2774, 0.9377, 0.9324], ["O", 0.6975, 0.8408, 0.9758], ["O", 0.4203, 0.7386, 0.7954], ["O", 0.1591, 0.3544, 0.24], ["Ta", 0.5976, 0.9635, 0.0058], ["O", 0.1177, 0.5243, 0.3726], ["O", 0.7403, 0.1781, 0.2748], ["O", 0.2965, 0.2753, 0.091], ["Ta", 0.3549, 0.5687, 0.4391], ["Ta", 0.0218, 0.8068, 0.8997], ["Si", 0.4182, 0.2429, 0.7767], ["O", 0.9042, 0.7984, 0.0002], ["O", 0.0517, 0.0897, 0.4832], ["O", 0.9674, 0.8719, 0.4591], ["O", 0.6632, 0.8917, 0.169], ["O", 0.2022, 0.4633, 0.9829], ["O", 0.008, 0.3166, 0.3855], ["O", 0.3392, 0.9107, 0.6707]]}, "structure_after_r2scan": {"lattice_angstrom": [[12.036, 0.098, -0.008], [0.098, 11.521, 0.257], [-0.008, 0.257, 12.148]], "sites_fractional": [["O", 0.5406, 0.9108, 0.5686], ["Ta", 0.1737, 0.6258, 0.0007], ["Ta", 0.317, 0.3217, 0.2554], ["Ta", 0.0735, 0.9798, 0.3668], ["O", 0.1141, 0.0957, 0.249], ["O", 0.9813, 0.1471, 0.6718], ["O", 0.1473, 0.2683, 0.589], ["Ta", 0.4618, 0.778, 0.6532], ["Si", 0.3178, 0.0396, 0.6574], ["O", 0.3732, 0.6874, 0.5676], ["O", 0.1545, 0.6216, 0.1603], ["O", 0.5724, 0.7628, 0.3938], ["Ta", 0.6909, 0.228, 0.8444], ["Ta", 0.2118, 0.3881, 0.6637], ["O", 0.6653, 0.0737, 0.9084], ["O", 0.3139, 0.1898, 0.3495], ["O", 0.4682, 0.2885, 0.1985], ["O", 0.9071, 0.2637, 0.1784], ["Ta", 0.1972, 0.2955, 0.9602], ["O", 0.3101, 0.6784, 0.9665], ["Ta", 0.7575, 0.2363, 0.102], ["Si", 0.9221, 0.7481, 0.4552], ["O", 0.2864, 0.468, 0.5394], ["O", 0.4917, 0.9519, 0.8779], ["O", 0.128, 0.5288, 0.6798], ["O", 0.7717, 0.1651, 0.7253], ["O", 0.4591, 0.0803, 0.0566], ["O", 0.0786, 0.0185, 0.0498], ["O", 0.3626, 0.0901, 0.5387], ["Ta", 0.3951, 0.8313, 0.9253], ["O", 0.7767, 0.6302, 0.1356], ["O", 0.4693, 0.835, 0.0541], ["Ta", 0.6612, 0.6291, 0.4852], ["O", 0.5452, 0.2407, 0.7819], ["O", 0.8739, 0.3456, 0.6332], ["O", 0.7984, 0.367, 0.3562], ["O", 0.6022, 0.2802, 0.9979], ["Ta", 0.0019, 0.6258, 0.7046], ["O", 0.79, 0.734, 0.4763], ["O", 0.8785, 0.5375, 0.7359], ["O", 0.3612, 0.3492, 0.7055], ["O", 0.443, 0.9988, 0.3588], ["Ta", 0.7961, 0.4908, 0.2428], ["O", 0.9551, 0.4805, 0.2341], ["O", 0.7038, 0.9742, 0.3718], ["O", 0.959, 0.7786, 0.7438], ["Si", 0.3343, 0.0626, 0.4124], ["O", 0.1675, 0.3395, 0.8089], ["O", 0.9843, 0.6714, 0.5572], ["Si", 0.7925, 0.4445, 0.6826], ["O", 0.3752, 0.2768, 0.9105], ["O", 0.7185, 0.3861, 0.7784], ["Ta", 0.0096, 0.133, 0.1384], ["O", 0.5169, 0.5516, 0.4603], ["O", 0.0697, 0.9544, 0.853], ["O", 0.0752, 0.6479, 0.8616], ["O", 0.3652, 0.123, 0.7488], ["O", 0.2007, 0.1366, 0.9134], ["O", 0.7114, 0.5721, 0.3434], ["Ta", 0.4614, 0.2368, 0.0532], ["O", 0.2296, 0.979, 0.4089], ["O", 0.0722, 0.2522, 0.0418], ["O", 0.6606, 0.0946, 0.1181], ["O", 0.923, 0.0599, 0.3017], ["O", 0.3556, 0.4533, 0.3271], ["Ta", 0.8712, 0.2222, 0.3636], ["Ta", 0.1241, 0.6751, 0.3003], ["Ta", 0.5674, 0.9154, 0.4203], ["Ta", 0.7641, 0.005, 0.2253], ["O", 0.2679, 0.6783, 0.3679], ["O", 0.5942, 0.6975, 0.6141], ["Si", 0.0929, 0.1371, 0.5992], ["O", 0.1134, 0.8418, 0.2882], ["O", 0.9676, 0.6872, 0.3456], ["Si", 0.1562, 0.0087, 0.9413], ["O", 0.1009, 0.777, 0.012], ["Si", 0.8631, 0.2053, 0.6352], ["O", 0.7287, 0.5118, 0.5805], ["O", 0.183, 0.0507, 0.6585], ["O", 0.723, 0.3919, 0.1478], ["Si", 0.0581, 0.4166, 0.3054], ["O", 0.8068, 0.2529, 0.956], ["O", 0.8564, 0.867, 0.1949], ["Ta", 0.7728, 0.7854, 0.0912], ["O", 0.8322, 0.1733, 0.5093], ["O", 0.8597, 0.0784, 0.1008], ["O", 0.2641, 0.9221, 0.9432], ["O", 0.675, 0.835, 0.9722], ["O", 0.4527, 0.7366, 0.8035], ["O", 0.1616, 0.3606, 0.2377], ["Ta", 0.5865, 0.9688, 0.0061], ["O", 0.1112, 0.5185, 0.3743], ["O", 0.7464, 0.1737, 0.2709], ["O", 0.2992, 0.2867, 0.093], ["Ta", 0.3627, 0.569, 0.4491], ["Ta", 0.0065, 0.8099, 0.8905], ["Si", 0.4131, 0.2449, 0.7836], ["O", 0.8808, 0.802, 0.9762], ["O", 0.0589, 0.0948, 0.4802], ["O", 0.9716, 0.8785, 0.4523], ["O", 0.6575, 0.8926, 0.1614], ["O", 0.1807, 0.4632, 0.9859], ["O", 0.0066, 0.3058, 0.375], ["O", 0.3527, 0.9058, 0.681]]}, "run_times": ["r²SCAN and HSE06 on the channel's crystal in our DFT code (4 atoms): 11 s on 16 vCPUs (Intel Xeon).", "melt, quench and vibrations of the glass with PET-MAD, 6 runs (104 atoms): 1,249 to 1,874 s each on 4 vCPUs (AMD EPYC, Intel Xeon).", "r²SCAN relaxation of the glass in our DFT code, 6 runs (104 atoms): 142 to 403 s each on 16 vCPUs (AMD EPYC, Intel Xeon).", "levels of the glass in our DFT code, once with HSE06 and twice with dielectric-dependent PBE0, 6 runs (104 atoms): 232 to 567 s each on 16 vCPUs (AMD EPYC, Intel Xeon).", "melt and quench of the insulator on the channel with PET-MAD, 10 runs (284 atoms): 684 to 1,584 s each on 16 vCPUs (AMD EPYC, Intel Xeon).", "r²SCAN relaxation of the stack in our DFT code, 10 runs (374 atoms): 424 to 780 s each on 16 vCPUs (AMD EPYC)."]}